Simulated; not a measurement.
{"formula": "LiAg5F6", "space_group": "C2/m", "property": "electric field gradients and quadrupole couplings", "method": {"name": "r²SCAN", "program": "dft", "known_error": "In our tests on 74 crystals, 83 quadrupole couplings of various elements lay typically 10% from the measured ones, and within 25% four times in five, though small ones can be far off."}, "notes": ["The gradients are for atoms at rest. Vzz is the tensor's principal value of largest size. A coupling is the size of eQVzz/h, for the isotope's tabulated quadrupole moment Q (Stone, IAEA, INDC(NDS)-0833, 2021). A site's number counts its element's sites in the structure's order.", "The remaining notes are on the crystal's structure and ground state.", "r²SCAN puts Cu's and Ag's filled d levels too high, so such a compound's gap is typically 1 to 2 eV too narrow, and can close."], "values": {"sites": {"Li": {"Vzz_1e21_V_per_m2": -0.023, "asymmetry": 0.02, "Vzz_axis": "at 49° to its shortest bond (to F)", "isotope": "7Li", "quadrupole_coupling_size_MHz": 0.023, "highest_NQR_line_MHz": 0.011}, "Ag1": {"Vzz_1e21_V_per_m2": -6.19, "asymmetry": 0.72}, "Ag2": {"Vzz_1e21_V_per_m2": 5.63, "asymmetry": 0.57}, "Ag3": {"Vzz_1e21_V_per_m2": -1.69, "asymmetry": 0.55}, "F1": {"Vzz_1e21_V_per_m2": -3.11, "asymmetry": 0.09}, "F2": {"Vzz_1e21_V_per_m2": 2.7, "asymmetry": 0.64}}}, "structure": {"cell": {"a": 6.212, "b": 9.752, "c": 5.561, "beta": 108.92}, "sites": [["Li", "2a", 0, 0, 0], ["Ag", "2d", 0, 0.5, 0.5], ["Ag", "4g", 0, 0.3485, 0], ["Ag", "4h", 0, 0.1917, 0.5], ["F", "4i", 0.1957, 0, 0.7577], ["F", "8j", 0.2122, 0.1453, 0.2139]], "relaxed_in": "r²SCAN", "starting_structure": "a calculated one from the Alexandria database"}, "ground_state": {"method": "r²SCAN", "program": "dft", "energy_above_hull_meV_per_atom": 28, "magnetic_order": "none"}, "run_times": {"this_property": ["r²SCAN single point with electric field gradients (12 atoms, 240 k-points): 13 s on 4 vCPUs (AMD EPYC)."]}}